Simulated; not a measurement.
{"formula": "Mg2Co5P3", "space_group": "Cmc2_1", "property": "magnetic ground state among collinear orders", "method": {"name": "r²SCAN", "program": "dft", "known_error": "On metals of V to Ni other than oxides and halides in our tests, it told rightly whether a magnet has a net moment or is an antiferromagnet in 82 of 96, made strong magnets' net moments 14% too large on average, and gave moments to 13 of 22 that have no magnetic order. Its competing phases and elements may have used any of our builds. Put on one zero, their energies agreed within 0.13 meV per atom in nine of ten, but about one magnetic run in fifty ended in another state."}, "notes": ["The moments are spins alone, and a site's is that within a sphere whose radius is about 0.4 of its atom's shortest bond.", "A label such as Co1 counts that element's sites, in the structure's order.", "r²SCAN puts the magnetic metals Cr, Fe and Co too low in energy beside many of their compounds, so one that has been made can seem unstable, most of all where that element is among its competing phases.", "Plain r²SCAN's moments in the antiferromagnetic metals that we tested were about right where the measured ones are large, but 1 to 2 μB too high where those are about 2 μB or less. Plain r²SCAN also gives moments, small or large, to many metals that have no magnetic order."], "caution": "Some of these results are doubtful; see the notes after them.", "structure": {"cell": {"a": 3.689, "b": 21.768, "c": 5.937}, "sites": [["Mg", "4a", 0, 0.0208, 0.001], ["Mg", "4a", 0, 0.3259, 0], ["Co", "4a", 0, 0.0946, 0.3717], ["Co", "4a", 0, 0.2077, 0.8073], ["Co", "4a", 0, 0.2096, 0.2184], ["Co", "4a", 0, 0.3714, 0.5235], ["Co", "4a", 0, 0.4427, 0.1596], ["P", "4a", 0, 0.1096, 0.7425], ["P", "4a", 0, 0.2704, 0.5136], ["P", "4a", 0, 0.454, 0.7865]], "relaxed_in": "r²SCAN", "starting_structure": "a calculated one from the Alexandria database"}, "values": {"magnetic_order": "antiferromagnetic", "kind_of_order_is_decided_in_this_method": false, "net_moment_μB_per_formula_unit": 0.0, "site_moments_μB": {"Co1": [0.56, -0.56], "Co2": [0.6, -0.6], "Co3": [0.99, -0.99], "Co4": [1.21, -1.21], "Co5": [0.31, -0.31]}, "list_of_orders": [{"order": "the ground state's order (spins opposed in none of the Co2–Co3 pairs at 2.44 Å, none at 2.63 Å and all of the Co1–Co1 pairs at 5.08 Å)", "energy_meV_per_magnetic_atom": -2.2}, {"order": "parallel spins on Co1, Co2, Co3 and Co4 with Co5 opposed", "energy_meV_per_magnetic_atom": 0}, {"order": "spins opposed in none of the Co2–Co3 pairs at 2.44 Å, all at 2.63 Å and all of the Co1–Co1 pairs at 5.08 Å", "energy_meV_per_magnetic_atom": 19.8}, {"order": "spins opposed in all of the Co2–Co3 pairs at 2.44 Å, none at 2.63 Å and all of the Co1–Co1 pairs at 5.08 Å", "energy_meV_per_magnetic_atom": 41}]}, "ground_state": {"method": "r²SCAN", "program": "dft", "energy_above_hull_meV_per_atom": 119}, "notes_on_the_results": {"notes": ["By their coarse meshes of k-points, the list's energies can be several meV off.", "The magnetic order is undecided, since the lowest states are too close to rank with confidence. One of them has a net moment of 2.8 μB per formula unit, and the values are for another. Spins are parallel out to 4.70 Å, and opposed in all of the Co1–Co1 pairs at 5.08 Å and in none of the Co1–Co3 pairs at 5.08 Å. That leaves out the Co atoms with smaller moments.", "This is the lowest state found from 40 collinear starts. The list's distances and energies, per magnetic atom, are from rougher runs with fewer k-points, on the structure relaxed from parallel spins. With the full k-points, and relaxed only where that promised a gain, this state lies 2.2 meV per magnetic atom below the state whose large Co spins are parallel. Relaxing this order promised next to no gain, so its structure is the one to which the parallel start relaxed. The list leaves out further states, from +21 up. The atoms that count as magnetic here are 4/5 of the Co."]}}